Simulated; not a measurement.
{"formula": "In2Se3", "space_group": "Imm2", "property": "point defect", "of": {"defect": "interstitial In"}, "method": {"name": "DD-RSH-CAM supercell at one k-point, with the atoms held where r²SCAN+rVV10 left them after a search in PBEsol, and corrected for its size", "program": "VASP 6.6.1, with our DFT code for the band gap and the permittivities, and pydefect 0.10.1 for the correction"}, "notes": ["Charges from +3 to +1 were calculated, in a supercell of 50 atoms whose images lie 12.3 Å apart. There, at one mean-value k-point, away from Γ, VASP relaxed ten defect structures with PBEsol, and then, with r²SCAN+rVV10, the best at each charge that the defect held. A relaxation stops, often at its first step in the second functional, once it is predicted to gain under 4 meV more in the first or 8 meV in the second, and that gain is counted. One that runs out of steps may have up to 50 meV left. The size correction (after Kumagai and Oba) uses a static permittivity of 9.5 to 16.2 by axis.", "Only its likeliest places were calculated, so a lower one may have been missed. Only the nearest neighbours are listed, so longer bonds may be left out."], "caution": "Some of these results are doubtful; see the notes after them.", "structure": {"cell": {"a": 4.084, "b": 12.31, "c": 5.777}, "sites": [["In", "4d", 0, 0.1584, 0], ["Se", "2a", 0, 0, 0.2767], ["Se", "4d", 0, 0.3473, 0.2102]], "relaxed_in": "r²SCAN+rVV10", "starting_structure": "a guess, made by putting other elements into another crystal's structure, and relaxing or resizing it with learned potentials"}, "values": {"host_band_gap_eV": 1.45, "stable_charges": null, "transition_levels": [{"charges": "+3/+1", "above_valence_band_eV": 1.19, "below_conduction_band_eV": 0.26}, {"charges": "+1/0", "above_valence_band_eV": null, "below_conduction_band_eV": null}]}, "ground_state": {"method": "r²SCAN+rVV10", "program": "our DFT code", "energy_above_hull_meV_per_atom": 14, "magnetic_order": "none"}, "notes_on_the_results": {"notes": ["VASP then ran DD-RSH-CAM on three of the defect's structures and on the perfect cell, with the atoms held. Those are the states that were stable in r²SCAN or might become so, and the hybrid hasn't tested any other charge. The valence-band top is the perfect cell's highest level, moved by r²SCAN's step from its k-point to the true top, and the gap of 1.5 eV is DD-RSH-CAM's by our DFT code. DD-RSH-CAM's share of exact exchange falls from 100% at short range to 14% at long range, which is the inverse of the crystal's electronic permittivity, and is half way between at 0.4 Å.", "The study in r²SCAN has these doubts. No charge more negative than +1 was calculated. The defect may rearrange again to take more carriers, so which of those are stable isn't known. The hybrid ran only on its structures, so a level beside a charge of 0 isn't settled here either.", "As the Fermi level rises through the gap, the defect's charge seems to go from +3 to +1, then 0. (+3/+1) lies 1.19 eV above the valence-band top and 0.26 eV below the conduction-band bottom. It takes more than one electron at once (negative U), and there the charge +2 lies 0.12 eV higher by a hydrogen-like estimate. (+1/0) is shallow: no supercell had that charge, and a hydrogen-like model with a calculated band mass of 0.15 free-electron masses binds it by roughly 0.015 eV. No negative state was found to be stable in the gap.", "Counting from the valence-band top, the study from r²SCAN+rVV10's energies, in HSE06's gap of 1.1 eV, has (+3/+1) at 0.88 eV; (+1/0) shallow, about 0.015 eV from the conduction-band bottom by a hydrogen-like model. That puts (+3/+1) 0.26 eV below HSE06's conduction-band bottom. Not all of that study's levels are settled.", "At a charge of +3, it has 4 Se at 2.58 to 2.64 Å. At a charge of +1, it has 3 Se at 2.78 Å and 2 In at 3.03 to 3.08 Å.", "No run was made at a charge of 0, so a deeper state there isn't ruled out. No run was made at a negative charge, since the search stops where PBEsol shows no level of the defect's own for more electrons, so such a state isn't ruled out.", "The remaining notes are on the crystal's structure and ground state.", "The crystal lies 14 meV per atom above another structure of this formula, one built by analogy with a form of In₂S₃, in space group I4_1/amd.", "Another structure of this formula, a measured one (COD 2106380) in space group P6_1, lies 10 meV per atom below the crystal.", "At its size, the gap in r²SCAN+rVV10 is typically 20 to 40% too narrow, by our tests, and can be under half the real one."], "on_the_method": {"known_error": "This sort of defect wasn't checked systematically, but donors' levels deeper than 0.1 eV were 0.4 eV from measured ones on average, and anion vacancies' 0.2 eV."}}, "run_times": {"this_property": ["Our DFT code, r²SCAN DFPT permittivity and Born charges with their ground state (5 atoms, 243 k-points, further k-points of its own for the field's response): 41 s on 16 vCPUs (AMD EPYC).", "Our DFT code, RPA@r²SCAN dielectric matrix at one q-point with its ground state (5 atoms, 9 k-points, 1,303 empty bands, 150 eV screening cutoff): 47 s on 16 vCPUs (Intel Xeon).", "Our DFT code, DD-RSH-CAM single point (5 atoms, 135 k-points): 85 s on 16 vCPUs (Intel Xeon).", "Our DFT code, DD-RSH-CAM's screened stand-in single point with band energies (5 atoms, 135 k-points, bands at 1 k-point): 67 s on 16 vCPUs (Intel Xeon).", "Our DFT code, r²SCAN single point, 2 runs (5 atoms): 4 s (64 k-points) and 12 s (243 k-points) on 4 vCPUs.", "Our DFT code, r²SCAN single point with band energies, 2 runs (5 atoms, 144 k-points): 8 s (bands at 8 k-points) and 21 s (bands at 163 k-points) on 4 vCPUs.", "Our DFT code, HSE06 single point with band energies (5 atoms, 135 k-points, bands at 1 k-point): 65 s on 16 vCPUs (Intel Xeon).", "Our DFT code, r²SCAN single point with band energies (5 atoms, 135 k-points, bands at 4 k-points): 9 s on 4 vCPUs (Intel Xeon).", "Our DFT code, r²SCAN DFPT Γ-point phonons, permittivity and Born charges with their ground state (5 atoms, 243 k-points, further k-points of its own for the field's response): 67 s on 16 vCPUs (Intel Xeon).", "pydefect, finite-size charge corrections, 21 runs: 2 to 6 s each on 4 vCPUs, summing to 57 s.", "Its runs, timed or not, include those on the perfect crystal, and the semilocal search for the defect's structures."]}}